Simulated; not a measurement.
{"formula": "Sr2AuAs2", "space_group": "C2/m", "property": "electric field gradients and quadrupole couplings", "method": {"name": "r²SCAN+rVV10", "program": "dft", "known_error": "These runs use's own PAW data, which differ from the ground state's."}, "notes": ["The gradients are for atoms at rest. Vzz is the tensor's principal value of largest size. A coupling is the size of eQVzz/h, for the isotope's tabulated quadrupole moment Q (Stone, IAEA, INDC(NDS)-0833, 2021). A site's number counts its element's sites in the structure's order.", "Spin–orbit coupling is left out, which can move the gradients at and beside Au. In our tests it moved some heavy elements' by next to nothing, and Bi's in Bi₂Se₃ by over half."], "caution": "Some of these results are doubtful; see the notes after them.", "values": {"sites": {"Sr1": {"Vzz_1e21_V_per_m2": -3.49, "asymmetry": 0.71, "isotope": "87Sr", "quadrupole_coupling_size_MHz": 25.8, "highest_NQR_line_MHz": 4.11}, "Sr2": {"Vzz_1e21_V_per_m2": 2.74, "asymmetry": 0.14, "isotope": "87Sr", "quadrupole_coupling_size_MHz": 20.2, "highest_NQR_line_MHz": 3.36}, "Au": {"Vzz_1e21_V_per_m2": 44.5, "asymmetry": 0.25, "Vzz_axis": "at 84° to its shortest bond (to As)", "isotope": "197Au", "quadrupole_coupling_size_MHz": 589, "highest_NQR_line_MHz": 297}, "As1": {"Vzz_1e21_V_per_m2": 21.2, "asymmetry": 0.95, "isotope": "75As", "quadrupole_coupling_size_MHz": 159, "highest_NQR_line_MHz": 90.8}, "As2": {"Vzz_1e21_V_per_m2": 16.1, "asymmetry": 0.03, "isotope": "75As", "quadrupole_coupling_size_MHz": 121, "highest_NQR_line_MHz": 60.6}}}, "structure": {"cell": {"a": 11.545, "b": 4.409, "c": 11.114, "beta": 112.04}, "sites": [["Sr", "4i", 0.0832, 0, 0.4033], ["Sr", "4i", 0.3036, 0, 0.85], ["Au", "4i", 0.4256, 0, 0.1843], ["As", "4i", 0.0562, 0, 0.9237], ["As", "4i", 0.3349, 0, 0.3631]], "relaxed_in": "r²SCAN+rVV10", "starting_structure": "a calculated one from the Alexandria database"}, "ground_state": {"method": "r²SCAN+rVV10", "program": "dft", "energy_above_hull_meV_per_atom": 80, "magnetic_order": "none"}, "notes_on_the_results": {"notes": ["By Löwdin's projections in the DFT code, Au's d orbitals hold 9.63 electrons, and dxy + dx²−y² − (dxz + dyz)/2 − dz² is −0.04, with z along the axis of Vzz. These counts move charge from anions to cations, so they compare only between sites with like neighbours, and to about 0.03 electron. A positive imbalance makes Vzz more positive, but uneven p orbitals, which aren't counted, often outweigh it.", "The gradient at Au is less sure than the known error says. Those of linear gold(I) were 11 to 38% too small, and those of square-planar gold(III) up to 1.9 mm/s off, most of all where the measured one is near zero.", "At Sr1, Sr2, As1 and As2, a coarser mesh of k-points may change the gradient by up to a quarter, or by 0.04 × 10²¹ V/m² where it is small.", "Where the asymmetry is near 1, Vzz's sign and axis say little."]}, "run_times": {"this_property": ["r²SCAN+rVV10 single point with electric field gradients (10 atoms, 1,600 k-points): 68 s on 16 vCPUs (Intel Xeon).", "r²SCAN+rVV10 single point with electric field gradients on a coarser k-mesh as a check (10 atoms, 800 k-points): 78 s on 4 vCPUs (Intel Xeon).", "r²SCAN+rVV10 single point (10 atoms, 400 k-points): 21 s on 16 vCPUs (AMD EPYC).", "Together these used 29 vCPU-minutes."]}}